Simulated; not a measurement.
{"formula": "BaZn2F6", "space_group": "P-31m", "property": "electronic permittivity and Born charges", "method": {"name": "HSE06 perturbation theory, with the ions held, on the structure from r²SCAN", "program": "dft", "known_error": "In our tests of HSE06 on 19 crystals without moments, the electronic permittivity was typically 2% from the measured one, and at worst 35% too low."}, "notes": ["The indices and the reflectance, at normal incidence, hold well below the gap and above the vibrations, and the polarisability is by Clausius and Mossotti's relation. A single permittivity is a mean over directions, and the single index and the reflectance follow from the mean electronic permittivity. The principal indices are listed lowest first, and the birefringence is their spread.", "Tensors have x along a and y in the plane of a and b, and a Born tensor is that of the atom at its site's listed position, with a row for each direction of the field.", "The structure's stability wasn't tested in HSE06.", "The remaining notes are on the crystal's structure and ground state.", "The gap of a halide in r²SCAN is typically 25 to 35% too narrow, by our tests."], "values": {"electronic_permittivity": 2.14, "refractive_index": 1.46, "principal_refractive_indices": [1.458, 1.464, 1.464], "birefringence": 0.006, "reflectance_below_the_gap": 0.035, "electronic_polarisability_Å3_per_formula_unit": 9.12, "electronic_permittivity_tensor": [[2.14, 0, 0], [0, 2.14, 0], [0, 0, 2.12]], "born_charges_e": [{"site": "Ba", "mean": 2.62, "tensor": [[2.49, 0, 0], [0, 2.49, 0], [0, 0, 2.87]]}, {"site": "Zn", "mean": 2.18, "tensor": [[2.29, 0, 0], [0, 2.29, 0], [0, 0, 1.98]]}, {"site": "F", "mean": -1.16, "tensor": [[-1.11, 0, -0.38], [0, -1.24, 0], [-0.38, 0, -1.14]]}]}, "structure": {"cell": {"a": 5.37, "c": 5.565}, "sites": [["Ba", "1a", 0, 0, 0], ["Zn", "2d", "1/3", "2/3", 0.5], ["F", "6k", 0.3799, 0, 0.2948]], "relaxed_in": "r²SCAN", "starting_structure": "a calculated one from the Alexandria database"}, "ground_state": {"method": "r²SCAN", "program": "dft", "energy_above_hull_meV_per_atom": 24, "magnetic_order": "none"}, "run_times": {"this_property": ["HSE06 single point (9 atoms, 3×3×3 k-mesh): 4 s on 16 vCPUs (AMD EPYC).", "HSE06 DFPT permittivity and Born charges with their ground state (9 atoms, 3×3×3 k-mesh, further k-points of its own for the field's response): 15 s on 16 vCPUs (AMD EPYC).", "Together these used 5.1 vCPU-minutes."]}}